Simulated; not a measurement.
{"formula": "ScVO4", "space_group": "I4_1/amd", "property": "large polarons", "method": {"name": "r²SCAN, by Fröhlich's model and Feynman's solution of it, from the band masses, the Born charges and the vibrations at Γ", "program": "dft", "known_error": "In our tests on six simple semiconductors and halides, the electrons' coupling lay within 20% of the value that follows from measurements in five (listed by Devreese, arXiv:cond-mat/0004497) and was half of it in CuCl (whose measured phonon we took from memory), and holes, edges of d or f bands and compounds of Pb, Bi or Po weren't tested."}, "notes": ["Masses are in electron masses, at the polar phonons' energy from each band edge, and α is the Fröhlich coupling. The model leaves out short-range forces, which can trap a carrier whatever its α.", "The remaining notes are on the crystal's structure and ground state.", "In our tests on thirteen oxides of pentavalent V, the gap in r²SCAN was from 13% narrower than the measured one to 30% wider, and more often wider."], "caution": "Some of these results are doubtful; see the notes after them.", "structure": {"origin_choice": 2, "cell": {"a": 6.78, "c": 6.118}, "sites": [["Sc", "4a", 0, 0.75, 0.125], ["V", "4b", 0, 0.25, 0.375], ["O", "16h", 0, 0.0571, 0.197]], "relaxed_in": "r²SCAN", "starting_structure": "a measured one from the Crystallography Open Database"}, "values": {"electron_frohlich_coupling": 2.33, "electron_polaron_binding_meV": 175, "electron_polaron_mass_m_e": 1.8, "hole_frohlich_coupling": 4.37, "hole_polaron_binding_meV": 335, "hole_polaron_mass_m_e": 12, "mean_longitudinal_polar_phonon_meV": 72}, "ground_state": {"method": "r²SCAN", "program": "dft", "energy_above_hull_meV_per_atom": 0, "magnetic_order": "none"}, "notes_on_the_results": {"notes": ["ε∞ is 4.66 and ε₀ is 17.6, and 1/ε∞ − 1/ε₀, as a mean over directions, is 0.155. The longitudinal polar modes that screen most lie between 45 and 121 meV.", "Electrons, at Γ: the conductivity mass is 1.1, and α uses ⟨√m⟩² = 1.1. Summed over the polar modes, α is 2.33, and with a mean phonon of 73 meV the length √(ħ/2mω) is 6.8 Å. The polaron is bound by 175 meV, and its mass is 1.8.", "Holes, at Γ: the conductivity mass is 3.6, and α uses ⟨√m⟩² = 3.9. Summed over the polar modes, α is 4.37, and with a mean phonon of 72 meV the length √(ħ/2mω) is 3.7 Å. The polaron is bound by 335 meV, and its mass is 12. So heavy a carrier, with so short a length, may really be a small polaron, which this model doesn't describe."]}, "run_times": {"this_property": ["r²SCAN DFPT Γ-point phonons, permittivity and Born charges with their ground state (12 atoms, 4×4×4 k-mesh): 69 s on 16 vCPUs (AMD EPYC).", "r²SCAN single point with band energies (12 atoms, 4×4×4 k-mesh, bands at 49 k-points): 23 s on 4 vCPUs (Intel Xeon).", "Together these used 20 vCPU-minutes."]}}